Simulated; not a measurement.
{"formula": "SrZrV2O8", "space_group": "P-3m1", "property": "electric field gradients and quadrupole couplings", "method": {"name": "r²SCAN", "program": "dft", "known_error": "In our tests on 74 crystals, 83 quadrupole couplings of various elements lay typically 10% from the measured ones, and within 25% four times in five, though small ones can be far off."}, "notes": ["The gradients are for atoms at rest. Vzz is the tensor's principal value of largest size. A coupling is the size of eQVzz/h, for the isotope's tabulated quadrupole moment Q (Stone, IAEA, INDC(NDS)-0833, 2021). A site's number counts its element's sites in the structure's order.", "The remaining notes are on the crystal's structure and ground state.", "In our tests on thirteen oxides of pentavalent V, the gap in r²SCAN was from 13% narrower than the measured one to 30% wider, and more often wider."], "values": {"sites": {"Sr": {"Vzz_1e21_V_per_m2": -10.2, "asymmetry": 0.0, "isotope": "87Sr", "quadrupole_coupling_size_MHz": 75.3, "highest_NQR_line_MHz": 12.6}, "Zr": {"Vzz_1e21_V_per_m2": -8.59, "asymmetry": 0.0, "isotope": "91Zr", "quadrupole_coupling_size_MHz": 36.6, "highest_NQR_line_MHz": 11.0}, "V": {"Vzz_1e21_V_per_m2": -0.27, "asymmetry": 0.0, "Vzz_axis": "along c (towards a neighbouring O)", "isotope": "51V", "quadrupole_coupling_size_MHz": 0.339, "highest_NQR_line_MHz": 0.073}, "O1": {"Vzz_1e21_V_per_m2": -0.33, "asymmetry": 0.0, "isotope": "17O", "quadrupole_coupling_size_MHz": 0.201, "highest_NQR_line_MHz": 0.06}, "O2": {"Vzz_1e21_V_per_m2": 2.64, "asymmetry": 0.25, "isotope": "17O", "quadrupole_coupling_size_MHz": 1.63, "highest_NQR_line_MHz": 0.484}}}, "structure": {"cell": {"a": 5.61, "c": 6.902}, "sites": [["Sr", "1a", 0, 0, 0], ["Zr", "1b", 0, 0, 0.5], ["V", "2d", "1/3", "2/3", 0.2285], ["O", "2d", "1/3", "2/3", 0.9921], ["O", "6i", 0.1637, 0.8363, 0.3062]], "relaxed_in": "r²SCAN", "starting_structure": "a calculated one from the Alexandria database"}, "ground_state": {"method": "r²SCAN", "program": "dft", "energy_above_hull_meV_per_atom": 18, "magnetic_order": "none"}, "notes_on_the_results": {"notes": ["By Löwdin's projections, V's d orbitals hold 3.26 electrons, and dxy + dx²−y² − (dxz + dyz)/2 − dz² is −0.15, with z along the axis of Vzz. These counts move charge from anions to cations, so they compare only between sites with like neighbours, and to about 0.03 electron. A positive imbalance makes Vzz more positive, but uneven p orbitals, which aren't counted, often outweigh it."]}, "run_times": {"this_property": ["r²SCAN single point with electric field gradients (12 atoms, 288 k-points): 12 s on 4 vCPUs (AMD EPYC).", "r²SCAN single point (12 atoms, 288 k-points): 16 s on 4 vCPUs (AMD EPYC).", "Together these used 1.9 vCPU-minutes."]}}